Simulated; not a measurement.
{"property": "migration barrier of a dopant or an impurity", "host": "Cu2O", "host_structure": "cuprite", "guest": "Mo", "defect": "interstitial Mo", "charge": 2, "unpaired_electrons": 0, "choice_of_charge": "A rough first look in r²SCAN tried the charges +6, +5, +4, +3 and +2, and set aside +6, +5 and +4, for which it had no lowest form that held its carriers. This one was taken as the lowest of the rest over part of the gap. It needn't be the stable one at a given Fermi level.", "definition": "The highest point of the lowest path that was found on which the guest can travel without end in at least one direction, counted from the defect's lowest form (a form is a relaxed local minimum), at a fixed charge and spin. As for diffusion in equilibrium, the path needn't pass through that form, though a guest that starts there has to get out of it first. The guest may take a host atom's site while that atom stays beside it (within 3.3 Å for the lowest form, unless the path has a lower one, and about 4.7 Å on the way, or 0.3 Å more in the larger cell). It leaves out the energy to form the defect, and any trapping at others.", "method": "Plane-wave PAW DFT in our DFT code, on the host's r²SCAN lattice, with the supercell fixed and all atoms free. Forms were relaxed from many starts and joined by climbing-image elastic bands, in r²SCAN at 420 eV, in 96 sites with one mean-value k-point. The search then went on from its low forms and hops in 192 sites with one mean-value k-point. In all it took 466 relaxations and 466 bands in r²SCAN. r²SCAN's barrier is from single points on the deciding structures, at 520 eV with 2×2×2 k-points. HSE06's adds to each of those the change from r²SCAN to HSE06 in the 96-site cell, where both relaxed the forms and the bands. HSE06 had no search of its own. The barrier has no spin polarisation. Single points at 420 eV, with the searches' k-points, then tested the lowest form and the highest saddle against r²SCAN's triplet and, if that lay under 2.5 eV above, against a start with opposite spins. Warnings about magnetism can come from those. A charged cell has a uniform background, and no correction, which would nearly cancel in a barrier. There is no zero-point, thermal, spin–orbit or added dispersion term.", "known_errors": "Against measured barriers of interstitials, r²SCAN missed 13 in covalent semiconductors, mostly silicon, by 0.11 eV on average (at worst 0.75 too low); 5 of H, Li and He in TiO₂, SnO₂ and In₂O₃ by 0.42 eV on average (at worst 1.15 too low); and 10 loosely measured ones, most in nitrides, by 0.43 eV on average (at worst 1.15 too low). HSE06 did about as well. None was of a halogen or in HfO₂, ZrO₂ or Al₂O₃, and a measured barrier can include trapping or be along a harder direction. The search can miss a lower form or path. A second one, with other random starts and twice the effort, moved 3 of 97 barriers by over 0.1 eV. VASP, on the same structures, came within 0.02 eV of 18 r²SCAN barriers of closed-shell defects in hosts with a gap, on average, and 0.11 at worst.", "doubts": ["Some of these results are doubtful; see the notes after them."], "migration_barrier_eV": {"r2SCAN": 1.33, "HSE06": 1.03}, "r2SCAN_barrier_is_for_travel": "in all three dimensions, to within about 0.05 eV", "directions": {"about": "These are r²SCAN's as relaxed, and those by extent count from form A. Directions and planes are in the conventional cell, and stand for their equivalents, which together may span more dimensions than one path does. All but the lowest had a lighter search, and so are upper bounds.", "r2SCAN_barriers_by_extent_of_travel_eV": {"in all three dimensions": 1.33}}, "path": {"about": "Structures and energies here are r²SCAN's as relaxed, before the final single points, and energies count from form A. A letter stands for all of a form's copies by symmetry, and a hop may be taken either way. Up to five of the lowest forms are listed, with those on the path. Other atoms than those named may lie well off their sites.", "forms": {"A": {"r2SCAN_energy_eV": 0.0, "is": "Mo 0.4 Å from a site of Cu, with a displaced O atom 1.8 Å from it, and a host atom on another element's site. Nearest to the guest are 4 O at 1.77 to 1.96 Å."}, "B": {"r2SCAN_energy_eV": 0.28, "is": "Mo 0.5 Å from a site of Cu, with a displaced O atom 1.8 Å from it, and a host atom on another element's site. Nearest to the guest are 2 O at 1.76 to 1.77 Å and 1 O at 2.02 Å."}, "C": {"r2SCAN_energy_eV": 0.35, "is": "Mo 0.6 Å from a site of Cu, with a displaced O atom 1.8 Å from it, and a host atom on another element's site. Nearest to the guest are 2 O at 1.77 Å and 1 O at 2.00 Å."}, "D": {"r2SCAN_energy_eV": 0.44, "is": "Mo 0.7 Å from a site of Cu, with a displaced Cu atom 2.9 Å from it. Nearest to the guest are 2 O at 1.76 to 1.80 Å and 1 O at 2.01 Å."}, "E": {"r2SCAN_energy_eV": 0.52, "is": "Mo 0.6 Å from a site of Cu, with a displaced Cu atom 2.9 Å from it. Nearest to the guest are 2 O at 1.76 to 1.79 Å and 1 O at 2.00 Å."}, "F": {"r2SCAN_energy_eV": 0.53, "is": "Mo 0.5 Å from a site of Cu, with a displaced Cu atom 2.5 Å from it. Nearest to the guest are 3 O at 1.75 to 1.98 Å."}, "G": {"r2SCAN_energy_eV": 0.55, "is": "Mo 0.5 Å from a site of Cu, with a displaced Cu atom 4.3 Å from it. Nearest to the guest are 2 O at 1.76 to 1.78 Å and 1 O at 2.02 Å."}, "H": {"r2SCAN_energy_eV": 0.6, "is": "Mo 0.6 Å from a site of Cu, with a displaced O atom 1.8 Å from it, and a host atom on another element's site. Nearest to the guest are 4 O at 1.77 to 1.99 Å."}, "I": {"r2SCAN_energy_eV": 0.67, "is": "Mo 0.6 Å from a site of Cu, with a displaced O atom 1.8 Å from it, and a host atom on another element's site. Nearest to the guest are 4 O at 1.77 to 2.10 Å."}, "J": {"r2SCAN_energy_eV": 0.71, "is": "Mo on a site of Cu, with a displaced O atom 1.8 Å from it, and a host atom on another element's site. Nearest to the guest are 4 O at 1.78 to 1.86 Å."}, "K": {"r2SCAN_energy_eV": 0.83, "is": "Mo between the sites, with a displaced Cu atom 2.5 Å from it. Nearest to the guest are 4 O at 1.83 to 2.05 Å."}, "L": {"r2SCAN_energy_eV": 0.95, "is": "Mo between the sites, with a displaced Cu atom 2.6 Å from it. Nearest to the guest are 4 O at 1.76 to 1.97 Å."}}, "hops": [{"hop": 1, "between": ["B", "C"], "largest_moves": "Cu by 2.7 Å, Cu by 1.6 Å, Cu by 1.2 Å and Cu by 1.1 Å", "r2SCAN_energies_along_it_eV": [0.28, 0.32, 0.43, 0.57, 0.77, 0.85, 0.79, 0.61, 0.43, 0.35]}, {"hop": 2, "between": ["C", "A"], "largest_moves": "Cu by 2.6 Å, O by 1.9 Å, Cu by 1.8 Å and Cu by 1.6 Å", "r2SCAN_energies_along_it_eV": [0.35, 0.46, 0.7, 0.86, 0.93, 0.8, 0.59, 0.27, 0.13, 0.0]}, {"hop": 3, "between": ["G", "A"], "largest_moves": "O by 2.6 Å and Cu by 1.7 Å", "r2SCAN_energies_along_it_eV": [0.55, 0.65, 0.94, 0.9, 0.78, 0.71, 0.71, 0.7, 0.12, 0.0]}, {"hop": 4, "between": ["L", "G"], "largest_moves": "Cu by 3.3 Å and Mo by 1.6 Å", "r2SCAN_energies_along_it_eV": [0.95, 1.03, 1.16, 1.19, 1.2, 1.34, 0.76, 0.7, 0.66, 0.55], "is_the_highest": true}, {"hop": 5, "between": ["K", "L"], "largest_moves": "O by 1.9 Å", "r2SCAN_energies_along_it_eV": [0.83, 0.9, 1.26, 1.14, 1.04, 1.0, 0.95]}, {"hop": 6, "between": ["K", "K"], "largest_moves": "Cu by 1.2 Å, Cu by 1.2 Å, Mo by 1.0 Å, O by 1.0 Å and O by 1.0 Å", "r2SCAN_energies_along_it_eV": [0.83, 0.88, 1.02, 1.06, 1.02, 0.88, 0.83]}, {"hop": 7, "between": ["A", "I"], "largest_moves": "O by 2.3 Å, Cu by 1.3 Å and Cu by 1.2 Å", "r2SCAN_energies_along_it_eV": [0.0, 0.12, 0.64, 0.81, 0.81, 0.89, 0.72, 0.67]}, {"hop": 8, "between": ["I", "H"], "largest_moves": "O by 1.9 Å", "r2SCAN_energies_along_it_eV": [0.67, 0.69, 0.76, 0.87, 0.74, 0.64, 0.6]}, {"hop": 9, "between": ["J", "H"], "largest_moves": "Cu by 1.4 Å", "r2SCAN_energies_along_it_eV": [0.71, 0.73, 0.78, 0.76, 0.74, 0.66, 0.6]}, {"hop": 10, "between": ["H", "J"], "largest_moves": "O by 1.3 Å, Cu by 1.1 Å, O by 1.1 Å and Mo by 0.6 Å", "r2SCAN_energies_along_it_eV": [0.6, 0.67, 0.76, 0.78, 0.75, 0.72, 0.73, 0.71]}], "a_sequence_of_hops_that_repeats": [1, 2, 3, 4, 5, 6, 5, 4, 3, 7, 8, 9, 10, 8, 7, 2, 1], "at_the_highest_saddle": "Nearest to the guest are 3 O at 1.77 to 1.98 Å."}, "other_spins_with_energies_over_this_lowest_form": [{"unpaired_electrons": 4, "lowest_form_eV": {"r2SCAN_in_the_smaller_cell": 1.29}, "top_of_its_path_eV": {"r2SCAN_in_the_smaller_cell": 2.19}}, {"unpaired_electrons": 2, "lowest_form_eV": {"r2SCAN_in_the_smaller_cell": 0.83}, "top_of_its_path_eV": {"r2SCAN_in_the_smaller_cell": 1.43}}], "r2SCAN_as_relaxed_by_sites_in_the_supercell_eV": {"96": 1.38, "192": 1.32, "96, for the larger cell's form and saddle": 1.52}, "structures": {"about": "The cells are the host's r²SCAN ones. The atoms are those within 4.5 Å of the guest, in Å from it, as r²SCAN relaxed them. The saddle needn't lie beside the lowest form.", "space_group": "Pn-3m (224)", "conventional_cell_ang": [[4.246, 0.0, 0.0], [0.0, 4.246, 0.0], [0.0, 0.0, 4.246]], "supercell_ang": [[8.491, 8.491, 8.491], [-8.491, 8.491, -8.491], [-8.491, 8.491, 8.491]], "lowest_form": ["Mo 0.00 0.00 0.00", "O -0.89 0.98 -1.18", "O -1.08 -0.86 1.12", "O 1.11 -1.11 -0.87", "O 1.14 1.08 1.18", "Cu -0.29 -2.19 -1.83", "Cu -2.15 -0.33 -1.89", "Cu -2.06 -2.09 -0.12", "Cu 2.25 2.24 0.19", "Cu 0.17 2.22 2.34", "Cu 2.28 0.10 2.31", "Cu -2.00 2.57 0.40", "Cu 0.16 2.56 -2.16", "Cu -2.00 0.23 2.70", "Cu 0.23 -2.03 2.72", "Cu 2.89 -0.77 -1.63", "O 1.25 -2.90 1.39", "Cu 2.24 1.35 -2.28", "O -2.94 1.29 1.42", "Cu 2.79 -2.15 0.40", "O -0.89 3.54 -0.76", "Cu 0.42 0.71 -3.86", "O -0.92 -0.92 3.74", "Cu 0.15 -3.95 0.35", "Cu -3.97 0.20 0.32", "O 1.20 -3.03 -2.81", "O -3.06 1.15 -2.81", "O -2.99 -2.97 1.35", "Cu 4.44 -0.33 0.21"], "highest_saddle": ["Mo 0.00 0.00 0.00", "O 1.39 -0.41 -1.03", "O -1.23 -0.81 1.17", "O -0.81 1.61 -0.82", "O -0.68 -1.95 -0.98", "Cu 1.71 0.65 1.82", "Cu -1.11 0.51 2.44", "Cu 2.34 -1.43 0.46", "Cu 0.63 -1.55 2.26", "Cu -2.06 0.81 -1.99", "Cu 0.14 -1.45 -2.64", "Cu -2.79 -1.16 0.05", "Cu 0.24 -3.22 0.03", "Cu -1.99 2.62 0.25", "Cu 0.11 2.77 -2.00", "Cu 2.18 2.72 -0.05", "Cu 2.32 0.77 -2.55", "Cu 0.14 2.86 2.25", "O 3.23 1.73 -1.20", "O 1.24 -0.29 -3.66", "Cu -3.38 0.74 1.77", "Cu -1.87 -3.07 -1.89", "O 1.15 3.80 1.03", "O -0.82 1.94 3.55", "O -0.78 -2.44 3.32", "O 3.35 -2.39 -0.95", "Cu 4.27 0.70 -0.08", "O -3.04 -0.28 -3.13"]}, "notes_on_the_results": {"doubts": ["The search reached its limit of time before it had tried every likely hop, so a lower path is likelier than usual."]}, "warnings_in_any_run_including_those_set_aside": {"cutoff_below_recommended": "The cutoff of 420 eV is below the recommended 500 eV.", "changed_orbitals": "An atom's p, d or f electrons moved to other orbitals or atoms between two SCF runs.", "changed_spin": "The magnetic moment of an atom or the cell changed by 0.3 Bohr magnetons between two SCF runs.", "neb_electronic_states": "The barrier may be based on energies from two different electronic states.", "neb_end_point": "The last end point has a residual force of 0.374 eV/Å, so the barrier from this end point is underestimated.", "barrier_in_doubt": "The path is highest at an end point, so it has no barrier, to the accuracy of force_tolerance.", "lost_moment": "An atom or the cell lost its initial magnetic moment."}, "run_times": ["a first look at one charge, with several r²SCAN relaxations side by side, in our DFT code (97 atoms): 1,459 s on 16 vCPUs (AMD EPYC).", "a stretch of the search, which is many r²SCAN relaxations and elastic bands, in our DFT code, 40 runs (97 to 193 atoms): 1,342 to 12,095 s each on 16 vCPUs (AMD EPYC, Intel Xeon).", "r²SCAN single point, in our DFT code, 11 runs (97 atoms): 24 to 53 s each on 16 vCPUs (AMD EPYC).", "r²SCAN single point, at the higher cutoff and on the finer mesh, in our DFT code, 5 runs (193 atoms): 245 to 511 s each on 16 vCPUs (AMD EPYC, Intel Xeon).", "relaxations in r²SCAN and then in HSE06, in our DFT code (97 atoms): 385 s on 16 vCPUs (Intel Xeon).", "elastic bands in r²SCAN and then in HSE06, with their ends' relaxations, in our DFT code, 4 runs (97 atoms): 2,325 to 3,957 s each on 16 vCPUs (Intel Xeon).", "HSE06 single point, in our DFT code (97 atoms): 219 s on 16 vCPUs (Intel Xeon).", "r²SCAN single points that test a closed shell against spin-polarised states, in our DFT code (193 atoms): 1,442 s on 16 vCPUs (Intel Xeon).", "r²SCAN and HSE06 single points that test a closed shell against spin-polarised states, in our DFT code, 2 runs (97 atoms): 1,827 to 1,871 s each on 16 vCPUs (Intel Xeon)."]}